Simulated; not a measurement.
{"formula": "NbNi3", "space_group": "I4/mmm", "property": "optical response and colour of a metal", "method": {"name": "r²SCAN", "program": "dft", "known_error": "In our tests on 21 metals, its reflectance near 633 nm missed the measured one by 4 percentage points in the median, but by 19 to 28 in copper, TiN and AuAl₂, and in an earlier test by 38 in VN."}, "notes": ["The spectrum is that of independent particles, without local fields or spin–orbit coupling. The free electrons' damping isn't calculated, but taken as 0.1 eV. The transitions between bands are smeared by 0.1 eV, and their lifetimes, which would smooth peaks and dips, are left out.", "A reflectance is a flat surface's at normal incidence, and the colour is that of its mirror reflection in daylight. They and ε are means over polarisations. The film is free-standing and has that mean ε, and the sunlight is AM1.5G. The sphere is far smaller than the wavelength, and a value for a range is a mean over photon energy. The dip is the lowest clear local minimum from 390 to 750 nm, and its place is only rough.", "The lowest plasmon is taken as the first energy at which ε₁ rises through zero with an ε₂ under 2, or under 5 if that zero is sharp. The strongest peak of energy loss can lie far higher. Over 8 eV ε₁ often grazes zero, so the plasmon can be many eV wide, and another zero could have counted. Its energy hasn't been tested against measurement.", "The remaining notes are on the crystal's structure and ground state.", "A real form can lie above another if it is made at high pressure or temperature. DFT can also misrank two forms, as r²SCAN puts rutile above anatase, and hcp Co above bcc."], "structure": {"cell": {"a": 3.606, "c": 7.416}, "sites": [["Nb", "2a", 0, 0, 0], ["Ni", "2b", 0, 0, 0.5], ["Ni", "4d", 0, 0.5, 0.25]], "relaxed_in": "r²SCAN", "starting_structure": "a calculated one from the Materials Project"}, "values": {"unscreened_plasma_energy_of_free_electrons_eV": 4.23, "least_unscreened_plasma_energy_over_polarisations_eV": 3.53, "polarisation_of_plasmon_and_onset": "across c", "lowest_plasmon_eV": 9.67, "interband_onset_eV": 0.43, "reflectance_percent": {"450 nm": 63, "550 nm": 61, "633 nm": 59, "650 nm": 58}, "permittivity_at_633_nm": {"ε1": 18, "ε2": 36}, "dip_in_reflectance": {"wavelength_nm": 400, "reflectance_percent": 59}, "interband_ε2": {"0.5 eV": 3.8, "0.75 eV": 22, "1 eV": 25, "1.25 eV": 31, "1.5 eV": 30, "2 eV": 37, "3 eV": 27, "5 eV": 8.1}, "colour_CIELAB": {"L*": 82, "a*": -1, "b*": -2, "C*": 2}, "sunlight_absorbed_by_an_opaque_piece_percent": 42, "daylight_through_a_10_nm_film_percent": 10, "width_of_hyperbolic_range_eV": 0.0, "absorption_of_a_small_sphere_in_water_um2_per_um3": {"400 to 700 nm": 7.1, "700 to 1350 nm": 2.8}, "mean_interband_ε2_from_800_to_2500_nm": 24}, "ground_state": {"method": "r²SCAN", "program": "dft", "energy_above_hull_meV_per_atom": 7, "magnetic_order": "none"}, "notes_on_the_results": {"notes": ["The free electrons' plasma energy is 4.23 eV (4.5 across c and 3.5 along c). The plasmon is given for light polarised across c, where the crystal conducts best. That polarisation's ε₁ first rises through zero at 0.62 eV, but with an ε₂ of 17 that is too damped to count as a plasmon. The lowest zero that is sharp, or has little loss, is the plasmon at 9.67 eV.", "Up to 8 eV, the mean ε₂ of the transitions between bands has a local peak of 38 at 2.3 eV. For light polarised across c, the ε₂ of the transitions between bands first reaches 1 at 0.43 eV. A clear window, in which it stays under 1 just above the plasmon, is looked for only where the plasmon lies under 5 eV.", "At 633 nm, depending on the polarisation, it reflects 62% across c and 53% along c, a contrast of 9 points.", "The absorption of a small sphere of it in water has no strong, clear peak between 0.5 and 5 eV, but rises to 47 μm² per μm³ by 5 eV. The sphere's plasmon needs ε₁ near −3.5 and a small ε₂.", "From 2.49 eV to 3.30 eV, ε₁ is negative for one polarisation and positive for another, and that is the widest of several such stretches. But to count as hyperbolic it has to be larger in size than ε₂ in both, and no such range is 0.05 eV wide. Within that stretch it comes nearest at 2.72 eV, where ε is −5.8 + 32i across c and 7.1 + 39i along c.", "The remaining notes are on the crystal's structure and ground state.", "The crystal lies 7 meV per atom above another structure of this formula, a measured one (COD 1522733) in space group Pmmn."]}, "run_times": {"this_property": ["r²SCAN single point with independent-particle optics (4 atoms, 1,152 k-points, 37 empty bands): 5.9 min on 4 vCPUs (AMD EPYC)."]}}